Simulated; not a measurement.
{"formula": "Ca5Ga6O14", "space_group": "Cmc2_1", "property": "point defect", "of": {"defect": "Si on Ga's site", "site": ["Ga", "8b", 0.1437, 0.1453, 0.7371]}, "method": {"name": "r²SCAN supercell at one k-point, searched from several starting structures in PBEsol, corrected for its size, and set against HSE06's band edges", "program": "VASP 6.6.1, with our DFT code for the band edges and the permittivity, and pydefect 0.10.1 for the correction", "known_error": "Twenty donors' levels were 0.15 eV from measured ones on average, but the seven deeper than 0.1 eV were 0.4 off and the worst 1.4; formation energies were 0.5 eV off for Schottky and Frenkel pairs, nearly all in halides, and a like calculation of neutral oxygen vacancies was 0.8 eV off."}, "notes": ["The remaining notes are on the crystal's structure and ground state.", "The gap in r²SCAN is typically 20 to 30% too narrow, by our tests."], "caution": "Some of these results are doubtful; see the notes after them.", "values": {"host_band_gap_eV": 4.91, "stable_charges": [1, 0], "further_charges_may_be_stable": true, "transition_levels": [{"charges": "+1/0", "above_valence_band_eV": null, "below_conduction_band_eV": null}], "formation_energy_with_fermi_level_at_valence_band_top_eV": {"+1": -2.91, "0": null, "-1": 6.78}, "formation_energy_with_fermi_level_in_mid_gap_eV": -0.46, "growth_for_these_energies": {"favours_the_defect": "most", "chemical_potentials_from_elements_at_0_K_eV": {"Si": -3.15, "Ga": 0.0}, "in_equilibrium_with": ["elemental Ga", "solid Ca₃Ga₄O₉ from the Materials Project", "solid Ca₂SiO₄ from the Materials Project"]}, "unpaired_electrons": {"+1": 0, "0": 1}}, "structure": {"cell": {"a": 11.49, "b": 11.269, "c": 10.473}, "sites": [["Ca", "4a", 0, 0.0268, 0], ["Ca", "8b", 0.1427, 0.316, 0.0452], ["Ca", "8b", 0.1586, 0.3999, 0.4974], ["Ga", "4a", 0, 0.1997, 0.3049], ["Ga", "4a", 0, 0.4997, 0.2799], ["Ga", "8b", 0.1437, 0.1453, 0.7371], ["Ga", "8b", 0.244, 0.097, 0.2687], ["O", "4a", 0, 0.1129, 0.6723], ["O", "4a", 0, 0.2005, 0.1314], ["O", "4a", 0, 0.3534, 0.3672], ["O", "4a", 0, 0.4884, 0.1082], ["O", "8b", 0.1253, 0.1245, 0.3794], ["O", "8b", 0.1263, 0.4342, 0.8665], ["O", "8b", 0.1608, 0.1494, 0.9096], ["O", "8b", 0.2138, 0.2781, 0.6626], ["O", "8b", 0.2346, 0.028, 0.654]], "relaxed_in": "r²SCAN", "starting_structure": "a calculated one from the Materials Project"}, "ground_state": {"method": "r²SCAN", "program": "our DFT code", "energy_above_hull_meV_per_atom": 2, "magnetic_order": "none"}, "notes_on_the_results": {"notes": ["Charges from +1 to −1 were calculated, in a supercell of 100 atoms whose images lie 11.3 Å apart. There, at one mean-value k-point, away from Γ, VASP relaxed twelve defect structures with PBEsol, and then, with r²SCAN, the best at each charge that the defect held. A relaxation stops, often at its first step in the second functional, once it is predicted to gain under 4 meV more in the first or 8 meV in the second, and that gain is counted. One that runs out of steps may have up to 50 meV left. The size correction (after Kumagai and Oba) uses a static permittivity of 7.8 to 11.8 by axis. Of three sites it is on the one that is lowest at a charge of +1, by 0.05 and 0.26 eV in PBEsol. Its other charges were started only there, and on another site its levels may differ. Of the four sites that Ga has, only three were calculated.", "Aligned by the mean electrostatic potential, HSE06's valence-band top lies 0.76 eV below r²SCAN's, and its conduction-band bottom 0.34 eV above r²SCAN's, whose gap is 3.81 eV with the supercell's settings. Unless it is said below, a deep level stays put while those edges move, so its depth changes by that edge's shift.", "It isn't known whether the defect can turn negative.", "At a charge of +1, it has 4 O at 1.62 to 1.67 Å, where Ga had 4 O at 1.82 to 1.90 Å. At a charge of 0 the defect has the localised electron. 32% of its orbital is on one Ga, with 42% in all on three O nearby. The Ga's 4 bonds to O, of 1.81 to 1.92 Å, lengthen by between 0.07 and 0.15 Å. The Ga moves 0.30 Å relative to those neighbours.", "At a charge of −1 it or the atoms near it can rearrange, but the best such structure that was found misses being stable by 0.22 eV where it comes nearest: it has 4 O at 1.63 to 1.69 Å, where Ga had 4 O at 1.82 to 1.90 Å, and one O atom has moved 1.0 Å away from the defect's site.", "These energies put the crystal 2 meV per atom above its competing phases of other formulas, which is within the functional's error, so it is taken as level with them, which narrows the chemical potentials' range or fixes them.", "The following capture's numbers are only for information, and aren't settled, since the energy of one of its two charges isn't. At a charge of 0 the defect can capture a hole from the valence-band top, which frees 4.56 eV. The atoms then move, by 4.9 amu^½ Å in mass-weighted distance, and give 1.95 eV to phonons, so the emission peaks at 2.60 eV. Of that relaxation, 0.38 eV is the correction for the cell's size, mostly for the ions' polarisation beyond it. The motion and its forces are only those within the cell. By the forces that set off that motion, the phonons' mean energy is 50 meV, and so the Huang–Rhys factor is 39. That makes the band 0.74 eV wide at half its height in the cold, and 0.85 eV at 300 K. The two states' parabolas cross 0.87 eV up, which is the classical barrier to capture without light. Any error in HSE06's gap passes into these energies.", "At a charge of 0 the electron is loosely trapped. In our tests such ones came out up to 1.1 eV deeper than in HSE06, so that charge's energy and levels aren't settled.", "These numbers aren't settled, and are only for information. With the Fermi level at the valence-band top, the formation energy came out at 1.64 eV at a charge of 0. A localised carrier's energy is from an orbital of the distorted cell without it, and moves with its band edge from r²SCAN to HSE06. Counted from the valence-band top, the runs put the level (+1/0) at 4.56 eV.", "O₂ is taken as no richer than at 1000 K and 1 bar, and all else is at 0 K. With the Fermi level less than 2.91 eV above the valence-band top its energy is below zero, so it would form until it had pushed the Fermi level back.", "Only the nearest neighbours are listed, so longer bonds may be left out. HSE06 often makes so wide a gap too narrow, by a few tenths of an eV or, in the widest, by over 2 eV, so levels may lie further from one edge or both than is given, and one just inside the true gap may be missed. The edges' error also passes into the formation energies of charged states, and of those with a shallow or localised carrier."]}, "run_times": {"this_property": ["Our DFT code, r²SCAN single point (50 atoms, 16 k-points): 30 s on 4 vCPUs (AMD EPYC).", "Our DFT code, HSE06 single point with band energies (50 atoms, 8 k-points, bands at 1 k-point): 5.7 min on 16 vCPUs (AMD EPYC).", "Our DFT code, r²SCAN single point with band energies (50 atoms, 32 k-points, bands at 4 k-points): 14 s on 16 vCPUs (AMD EPYC).", "Our DFT code, r²SCAN DFPT Γ-point phonons, permittivity and Born charges with their ground state (50 atoms, 16 k-points, further k-points of its own for the field's response): 5.0 min on 16 vCPUs (AMD EPYC).", "pydefect, finite-size charge corrections, 17 runs: 2 to 3 s each on 4 vCPUs, summing to 36 s.", "Its runs, timed or not, include those on the perfect crystal, and any on an element, but not those behind its hull of competing phases."]}}